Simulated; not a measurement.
{"formula": "RbInBr6", "space_group": "P1", "property": "orbital make-up of the electronic states", "method": {"name": "r²SCAN+rVV10, with Löwdin's projections of the states", "program": "our DFT code", "known_error": "In our tests on 61 crystals, our DFT code and VASP agreed within 0.05 eV on a centre and 1 point on a share nine times in ten, but another choice of orbitals often changes a share by 10 to 60% of itself, and typically moves a centre by 0.1 eV, or by 0.3 for an early metal's d and 0.7 for a metal's p."}, "notes": ["Our DFT code projects the states on free atoms' orbitals, made orthogonal by Löwdin's method, and our own script averages over energy, so counts and shares are approximate.", "A shell's centre is the mean energy of the middle 80% of its filled states, over all its element's atoms, and its marks are the means around their 10% and 90% points. Its count includes its share of the bonds, so a formally empty shell has one too.", "Energies are from the valence-band top, and states are counted down to −17 eV. A shell may have gaps between its marks, so its centre is a mean and needn't be a level. Weight in a distant band can pull a mark far out, and the centre too.", "The shares of the highest filled and the lowest empty state are means over any states that are degenerate with them. Those within 0.3 eV can differ, since a flatter band nearby can outweigh that state.", "The rest of the states lies in shells that aren't named, such as most elements' outer s, or in no orbital, as between the atoms. Most metals' empty p shells aren't projected on, so their neighbours' counts and shares take in part of that weight.", "These states are calculated without spin–orbit coupling, which would split Br 4p, In 5p and Rb 4p.", "The remaining notes are on the crystal's structure and ground state.", "The gap of a halide in r²SCAN+rVV10 is typically 25 to 35% too narrow, by our tests."], "caution": "The crystal's structure or ground state is in some doubt; see the notes after the results.", "values": {"filled_shells": {"Rb 4p": {"electrons_per_atom": 6.0, "centre_eV": -9.47, "lower_mark_eV": -9.5, "upper_mark_eV": -9.4}, "In 5s": {"electrons_per_atom": 0.9, "centre_eV": -5.78, "lower_mark_eV": -14.0, "upper_mark_eV": -4.6}, "In 5p": {"electrons_per_atom": 1.5, "centre_eV": null, "lower_mark_eV": null, "upper_mark_eV": -1.7}, "Br 4p": {"electrons_per_atom": 5.3, "centre_eV": -1.46, "lower_mark_eV": -3.7, "upper_mark_eV": -0.3}}, "shares_within_0.3_eV_of_the_valence_band_top_percent": {"Br 4p": 98, "the rest": 1}, "shares_within_0.3_eV_of_the_conduction_band_bottom_percent": {"Br 4p": 95, "the rest": 5}, "shares_of_the_highest_filled_state_percent": {"Br 4p": 98, "the rest": 1}, "shares_of_the_lowest_empty_state_percent": {"Br 4p": 91, "In 5s": 1, "In 5p": 1, "the rest": 7}}, "structure": {"cell": {"a": 5.562, "b": 6.77, "c": 8.461, "alpha": 93.93, "beta": 73.07, "gamma": 71.31}, "sites": [["Rb", "1a", 0, 0, 0], ["In", "1a", -0.0369, 0.1564, 0.5089], ["Br", "1a", 0.0873, 0.3529, 0.7205], ["Br", "1a", 0.1015, 0.4984, 0.1534], ["Br", "1a", 0.3849, 0.9462, 0.2663], ["Br", "1a", 0.5221, 0.4718, 0.9533], ["Br", "1a", 0.7776, 0.9003, 0.6569], ["Br", "1a", 0.6404, 0.4134, 0.3962]], "relaxed_in": "r²SCAN+rVV10", "starting_structure": "a calculated one from the Open Quantum Materials Database"}, "ground_state": {"method": "r²SCAN+rVV10", "program": "our DFT code", "energy_above_hull_meV_per_atom": 44, "magnetic_order": "none"}, "notes_on_the_results": {"notes": ["Part of In 5p lies far down, among the s bands, which pull its lower mark down to −14.3 eV, and can pull its centre too, which comes out at −5.71 eV, so neither is given as a value.", "The highest energy at which Rb 4p holds most of the states is −9.40 eV, and the next band begins 4.50 eV above that.", "The remaining notes are on the crystal's structure and ground state.", "The crystal's relaxation moved far from the starting structure."]}, "run_times": {"this_property": ["Our DFT code, r²SCAN+rVV10 single point with density of states (8 atoms, 80 k-points, 693-point k-mesh for the density of states): 85 s on 16 vCPUs (Intel Xeon)."]}}